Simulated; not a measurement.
{"material": "amorphous Sr₀.₇Si₀.₃O₀.₇₉N₀.₃₄ on GaN", "family": "amorphous insulators on GaN and silicon carbide", "design": {"channel": "GaN", "host": "Sr", "guest": "Si", "share": 0.3, "nitrogen": 0.3}, "what": "one periodic stack of amorphous Sr₀.₇Si₀.₃O₀.₇₉N₀.₃₄ and GaN(0001), with two interfaces", "formula": "Ga120Sr37H18N140O48Si16", "method": "Quenched from the melt with the learned potential PET-MAD, and partly relaxed in r²SCAN with the channel's inner planes held. The barriers use this stack's line-up, HSE06 edges for the channel, and dielectric-dependent PBE0 edges for the vibrating glass. The channel is two mirrored halves, whose backs are capped with hydrogen and face each other across a gap.", "check_against_measurements": {"summary": "Barriers for holes were compared with 18 photoemission values from three groups, mostly of simple oxides on GaN. A change of insulator within one group's values was 0.63 eV off, against 1.03 eV for predicting no change, but among the metal oxides alone it was hardly better than predicting no change. Barriers for electrons failed the same check (1.6 eV off, no better than no change), and oxynitrides, the interface's own dipole and the other properties are unchecked.", "properties": {"barrier for holes": {"bar": "missed, with an error in a change of 0.63 eV, where 0.5 was allowed and predicting no change gives 1.03", "least_change_taken_as_resolved": "0.65 eV"}}, "failed": {"barrier for electrons": "an error in a change of 1.63 eV, against a bar of 0.50 and 1.60 for predicting no change"}}, "known_limit": "Against 12 measured cases on GaN and SiC, ten of this method's conduction edges were within about 0.8 eV, as often high as low. MgO's was about 3 eV too low, and that of an oxide of Al and Ti 1.5 eV too high. So a change in the barrier for electrons between insulators was no better than predicting none.", "caveats": ["By our own rule, a cell is partly crystallised if its cations' strongest Bragg peak is over half a perfect crystal's. Glassy ones have 0.15 to 0.4 of it, and some lie between.", "The hybrid's gaps of these glasses can miss those of real films by about 2 eV either way. Silica's is 9.9 eV against a measured 8.9 (Afanas'ev and Stesmans, 2000), and MgO's barriers on GaN are 2.3 eV for holes and 0.1 for electrons, against a measured 1.2 and 2.8 (Supardan and colleagues, 2019)."], "quench_ps": 13.8, "partly_crystallised": false, "strongest_bragg_peak_of_the_cations": 0.235, "barriers_ev": {"electrons": 0.633, "holes": 0.164}, "r2scan_gap_at_one_k_point_ev": 1.13, "largest_force_left_ev_angstrom": 0.521, "structure_from_learned_potential": {"lattice_angstrom": [[9.567, 5.524, 0.0], [-9.567, 5.524, 0.0], [0.0, 0.0, 50.801]], "sites_fractional": [["Ga", 0.9922, 0.5027, 0.5564], ["Ga", 0.1653, 0.8293, 0.5514], ["Ga", 0.999, 0.9926, 0.5503], ["Ga", 0.1656, 0.3287, 0.5425], ["Ga", 0.3384, 0.6735, 0.5505], ["Ga", 0.3364, 0.1614, 0.5537], ["Ga", 0.4909, 0.4865, 0.5532], ["Ga", 0.6688, 0.8315, 0.5559], ["Ga", 0.5027, 0.9967, 0.5529], ["Ga", 0.6684, 0.3445, 0.5531], ["Ga", 0.8336, 0.6656, 0.5526], ["Ga", 0.8399, 0.1663, 0.5535], ["N", 0.1651, 0.6623, 0.5403], ["N", 0.3354, 0.9969, 0.5406], ["N", 0.1691, 0.1622, 0.5398], ["N", 0.3327, 0.5006, 0.5392], ["N", 0.5063, 0.8355, 0.539], ["N", 0.4942, 0.3268, 0.5391], ["N", 0.66, 0.6594, 0.5416], ["N", 0.8333, 0.9967, 0.54], ["N", 0.6693, 0.1691, 0.542], ["N", 0.8366, 0.5029, 0.5385], ["N", 0.0007, 0.8295, 0.5378], ["N", 0.0016, 0.3374, 0.5399], ["Ga", 0.165, 0.665, 0.5017], ["Ga", 0.334, 0.9994, 0.5016], ["Ga", 0.1673, 0.163, 0.5001], ["Ga", 0.3365, 0.5031, 0.5], ["Ga", 0.5022, 0.8348, 0.5011], ["Ga", 0.4999, 0.3328, 0.5012], ["Ga", 0.6664, 0.6664, 0.5024], ["Ga", 0.832, 0.9989, 0.5016], ["Ga", 0.6667, 0.1674, 0.5024], ["Ga", 0.8341, 0.5007, 0.5012], ["Ga", 0.9995, 0.8315, 0.5004], ["Ga", 0.9967, 0.3347, 0.5007], ["N", 0.0, 0.5, 0.4886], ["N", 0.1667, 0.8333, 0.4886], ["N", 0.0, 0.0, 0.4886], ["N", 0.1667, 0.3333, 0.4886], ["N", 0.3333, 0.6667, 0.4886], ["N", 0.3333, 0.1667, 0.4886], ["N", 0.5, 0.5, 0.4886], ["N", 0.6667, 0.8333, 0.4886], ["N", 0.5, 0.0, 0.4886], ["N", 0.6667, 0.3333, 0.4886], ["N", 0.8333, 0.6667, 0.4886], ["N", 0.8333, 0.1667, 0.4886], ["Ga", 0.0, 0.5, 0.4501], ["Ga", 0.1667, 0.8333, 0.4501], ["Ga", 0.0, 0.0, 0.4501], ["Ga", 0.1667, 0.3333, 0.4501], ["Ga", 0.3333, 0.6667, 0.4501], ["Ga", 0.3333, 0.1667, 0.4501], ["Ga", 0.5, 0.5, 0.4501], ["Ga", 0.6667, 0.8333, 0.4501], ["Ga", 0.5, 0.0, 0.4501], ["Ga", 0.6667, 0.3333, 0.4501], ["Ga", 0.8333, 0.6667, 0.4501], ["Ga", 0.8333, 0.1667, 0.4501], ["N", 0.1667, 0.6667, 0.4375], ["N", 0.3333, 1.0, 0.4375], ["N", 0.1667, 0.1667, 0.4375], ["N", 0.3333, 0.5, 0.4375], ["N", 0.5, 0.8333, 0.4375], ["N", 0.5, 0.3333, 0.4375], ["N", 0.6667, 0.6667, 0.4375], ["N", 0.8333, 1.0, 0.4375], ["N", 0.6667, 0.1667, 0.4375], ["N", 0.8333, 0.5, 0.4375], ["N", 0.0, 0.8333, 0.4375], ["N", 1.0, 0.3333, 0.4375], ["Ga", 0.1667, 0.6667, 0.3989], ["Ga", 0.3333, 1.0, 0.3989], ["Ga", 0.1667, 0.1667, 0.3989], ["Ga", 0.3333, 0.5, 0.3989], ["Ga", 0.5, 0.8333, 0.3989], ["Ga", 0.5, 0.3333, 0.3989], ["Ga", 0.6667, 0.6667, 0.3989], ["Ga", 0.8333, 1.0, 0.3989], ["Ga", 0.6667, 0.1667, 0.3989], ["Ga", 0.8333, 0.5, 0.3989], ["Ga", 0.0, 0.8333, 0.3989], ["Ga", 1.0, 0.3333, 0.3989], ["N", 0.0, 0.5, 0.3863], ["N", 0.1667, 0.8333, 0.3863], ["N", 0.0, 0.0, 0.3863], ["N", 0.1667, 0.3333, 0.3863], ["N", 0.3333, 0.6667, 0.3863], ["N", 0.3333, 0.1667, 0.3863], ["N", 0.5, 0.5, 0.3863], ["N", 0.6667, 0.8333, 0.3863], ["N", 0.5, 0.0, 0.3863], ["N", 0.6667, 0.3333, 0.3863], ["N", 0.8333, 0.6667, 0.3863], ["N", 0.8333, 0.1667, 0.3863], ["Ga", 0.0, 0.5, 0.3478], ["Ga", 0.1667, 0.8333, 0.3478], ["Ga", 0.0, 0.0, 0.3478], ["Ga", 0.1667, 0.3333, 0.3478], ["Ga", 0.3333, 0.6667, 0.3478], ["Ga", 0.3333, 0.1667, 0.3478], ["Ga", 0.5, 0.5, 0.3478], ["Ga", 0.6667, 0.8333, 0.3478], ["Ga", 0.5, 0.0, 0.3478], ["Ga", 0.6667, 0.3333, 0.3478], ["Ga", 0.8333, 0.6667, 0.3478], ["Ga", 0.8333, 0.1667, 0.3478], ["N", 0.1667, 0.6667, 0.3352], ["N", 0.3333, 1.0, 0.3352], ["N", 0.1667, 0.1667, 0.3352], ["N", 0.3333, 0.5, 0.3352], ["N", 0.5, 0.8333, 0.3352], ["N", 0.5, 0.3333, 0.3352], ["N", 0.6667, 0.6667, 0.3352], ["N", 0.8333, 1.0, 0.3352], ["N", 0.6667, 0.1667, 0.3352], ["N", 0.8333, 0.5, 0.3352], ["N", 0.0, 0.8333, 0.3352], ["N", 1.0, 0.3333, 0.3352], ["H", 0.3333, 1.0, 0.3151], ["H", 0.1667, 0.1667, 0.3151], ["H", 0.3333, 0.5, 0.3151], ["H", 0.5, 0.8333, 0.3151], ["H", 0.6667, 0.6667, 0.3151], ["H", 0.6667, 0.1667, 0.3151], ["H", 0.8333, 0.5, 0.3151], ["H", 0.0, 0.8333, 0.3151], ["H", 1.0, 0.3333, 0.3151], ["Ga", 0.9991, 0.5153, 0.0005], ["Ga", 0.1507, 0.814, 0.9998], ["Ga", 0.9895, 0.9917, 0.9986], ["Ga", 0.1808, 0.3563, 0.996], ["Ga", 0.3538, 0.6667, 0.0022], ["Ga", 0.3251, 0.1619, 0.9953], ["Ga", 0.5047, 0.5158, 0.0006], ["Ga", 0.656, 0.8184, 0.0014], ["Ga", 0.5016, 0.0011, 0.0026], ["Ga", 0.6665, 0.3319, 0.9976], ["Ga", 0.8559, 0.6657, 0.0022], ["Ga", 0.8318, 0.1662, 0.9991], ["N", 0.1822, 0.6656, 0.013], ["N", 0.3257, 0.9941, 0.01], ["N", 0.1604, 0.1706, 0.0086], ["N", 0.336, 0.497, 0.0157], ["N", 0.5046, 0.8391, 0.0151], ["N", 0.4957, 0.3351, 0.0089], ["N", 0.6835, 0.6675, 0.0129], ["N", 0.825, 0.9956, 0.0116], ["N", 0.6676, 0.1687, 0.0134], ["N", 0.8259, 0.4899, 0.0147], ["N", 0.0052, 0.8412, 0.0149], ["N", 0.0021, 0.34, 0.009], ["Ga", 0.1691, 0.6668, 0.0513], ["Ga", 0.3312, 0.9994, 0.05], ["Ga", 0.1662, 0.1679, 0.0489], ["Ga", 0.3326, 0.4985, 0.0526], ["Ga", 0.5005, 0.8342, 0.0526], ["Ga", 0.4994, 0.3332, 0.0494], ["Ga", 0.6691, 0.6665, 0.0515], ["Ga", 0.8325, 0.9996, 0.0506], ["Ga", 0.6678, 0.1681, 0.0512], ["Ga", 0.8315, 0.4977, 0.0521], ["Ga", 0.0008, 0.8351, 0.0522], ["Ga", 0.0012, 0.3345, 0.0496], ["N", 0.0, 0.5, 0.0637], ["N", 0.1667, 0.8333, 0.0637], ["N", 0.0, 0.0, 0.0637], ["N", 0.1667, 0.3333, 0.0637], ["N", 0.3333, 0.6667, 0.0637], ["N", 0.3333, 0.1667, 0.0637], ["N", 0.5, 0.5, 0.0637], ["N", 0.6667, 0.8333, 0.0637], ["N", 0.5, 0.0, 0.0637], ["N", 0.6667, 0.3333, 0.0637], ["N", 0.8333, 0.6667, 0.0637], ["N", 0.8333, 0.1667, 0.0637], ["Ga", 0.0, 0.5, 0.1022], ["Ga", 0.1667, 0.8333, 0.1022], ["Ga", 0.0, 0.0, 0.1022], ["Ga", 0.1667, 0.3333, 0.1022], ["Ga", 0.3333, 0.6667, 0.1022], ["Ga", 0.3333, 0.1667, 0.1022], ["Ga", 0.5, 0.5, 0.1022], ["Ga", 0.6667, 0.8333, 0.1022], ["Ga", 0.5, 0.0, 0.1022], ["Ga", 0.6667, 0.3333, 0.1022], ["Ga", 0.8333, 0.6667, 0.1022], ["Ga", 0.8333, 0.1667, 0.1022], ["N", 0.1667, 0.6667, 0.1149], ["N", 0.3333, 1.0, 0.1149], ["N", 0.1667, 0.1667, 0.1149], ["N", 0.3333, 0.5, 0.1149], ["N", 0.5, 0.8333, 0.1149], ["N", 0.5, 0.3333, 0.1149], ["N", 0.6667, 0.6667, 0.1149], ["N", 0.8333, 1.0, 0.1149], ["N", 0.6667, 0.1667, 0.1149], ["N", 0.8333, 0.5, 0.1149], ["N", 0.0, 0.8333, 0.1149], ["N", 1.0, 0.3333, 0.1149], ["Ga", 0.1667, 0.6667, 0.1534], ["Ga", 0.3333, 1.0, 0.1534], ["Ga", 0.1667, 0.1667, 0.1534], ["Ga", 0.3333, 0.5, 0.1534], ["Ga", 0.5, 0.8333, 0.1534], ["Ga", 0.5, 0.3333, 0.1534], ["Ga", 0.6667, 0.6667, 0.1534], ["Ga", 0.8333, 1.0, 0.1534], ["Ga", 0.6667, 0.1667, 0.1534], ["Ga", 0.8333, 0.5, 0.1534], ["Ga", 0.0, 0.8333, 0.1534], ["Ga", 1.0, 0.3333, 0.1534], ["N", 0.0, 0.5, 0.166], ["N", 0.1667, 0.8333, 0.166], ["N", 0.0, 0.0, 0.166], ["N", 0.1667, 0.3333, 0.166], ["N", 0.3333, 0.6667, 0.166], ["N", 0.3333, 0.1667, 0.166], ["N", 0.5, 0.5, 0.166], ["N", 0.6667, 0.8333, 0.166], ["N", 0.5, 0.0, 0.166], ["N", 0.6667, 0.3333, 0.166], ["N", 0.8333, 0.6667, 0.166], ["N", 0.8333, 0.1667, 0.166], ["Ga", 0.0, 0.5, 0.2045], ["Ga", 0.1667, 0.8333, 0.2045], ["Ga", 0.0, 0.0, 0.2045], ["Ga", 0.1667, 0.3333, 0.2045], ["Ga", 0.3333, 0.6667, 0.2045], ["Ga", 0.3333, 0.1667, 0.2045], ["Ga", 0.5, 0.5, 0.2045], ["Ga", 0.6667, 0.8333, 0.2045], ["Ga", 0.5, 0.0, 0.2045], ["Ga", 0.6667, 0.3333, 0.2045], ["Ga", 0.8333, 0.6667, 0.2045], ["Ga", 0.8333, 0.1667, 0.2045], ["N", 0.1667, 0.6667, 0.2171], ["N", 0.3333, 1.0, 0.2171], ["N", 0.1667, 0.1667, 0.2171], ["N", 0.3333, 0.5, 0.2171], ["N", 0.5, 0.8333, 0.2171], ["N", 0.5, 0.3333, 0.2171], ["N", 0.6667, 0.6667, 0.2171], ["N", 0.8333, 1.0, 0.2171], ["N", 0.6667, 0.1667, 0.2171], ["N", 0.8333, 0.5, 0.2171], ["N", 0.0, 0.8333, 0.2171], ["N", 1.0, 0.3333, 0.2171], ["H", 0.3333, 1.0, 0.2372], ["H", 0.1667, 0.1667, 0.2372], ["H", 0.3333, 0.5, 0.2372], ["H", 0.5, 0.8333, 0.2372], ["H", 0.6667, 0.6667, 0.2372], ["H", 0.6667, 0.1667, 0.2372], ["H", 0.8333, 0.5, 0.2372], ["H", 0.0, 0.8333, 0.2372], ["H", 1.0, 0.3333, 0.2372], ["O", 0.4051, 0.9773, 0.8305], ["N", 0.8626, 0.6846, 0.5899], ["Sr", 0.7264, 0.6244, 0.781], ["O", 0.4544, 0.5551, 0.8116], ["N", 0.6734, 0.3979, 0.5878], ["Sr", 0.6357, 0.9205, 0.6757], ["Sr", 0.9833, 0.229, 0.8471], ["Sr", 0.0989, 0.165, 0.9429], ["O", 0.6863, 0.1692, 0.6567], ["O", 0.3617, 0.7377, 0.8148], ["Sr", 0.7904, 0.329, 0.8984], ["N", 0.8849, 0.3715, 0.6903], ["O", 0.8748, 0.7942, 0.861], ["O", 0.4735, 0.2748, 0.8273], ["Sr", 0.9154, 0.0465, 0.6168], ["Sr", 0.1034, 0.5673, 0.94], ["Si", 0.322, 0.8144, 0.8401], ["Si", 0.8418, 0.2351, 0.6705], ["O", 0.5478, 0.6117, 0.8717], ["O", 0.1827, 0.2475, 0.6138], ["N", 0.652, 0.8278, 0.5928], ["O", 0.2008, 0.4767, 0.835], ["N", 0.4866, 0.5535, 0.9239], ["O", 0.9461, 0.9481, 0.9636], ["O", 0.7982, 0.987, 0.8668], ["N", 0.467, 0.807, 0.634], ["Si", 0.8302, 0.5196, 0.602], ["N", 0.2085, 0.0237, 0.7653], ["Sr", 0.6655, 0.912, 0.7466], ["N", 0.627, 0.1043, 0.7752], ["Sr", 0.6264, 0.7975, 0.8367], ["N", 0.9708, 0.4967, 0.5943], ["Sr", 0.6233, 0.5969, 0.6137], ["Sr", 0.9881, 0.8305, 0.8179], ["Sr", 0.1689, 0.4534, 0.5993], ["O", 0.0118, 0.9657, 0.5856], ["Sr", 0.5358, 0.5892, 0.7113], ["O", 0.5351, 0.007, 0.9664], ["O", 0.4079, 0.4305, 0.5881], ["Sr", 0.2087, 0.3059, 0.6598], ["O", 0.8076, 0.1476, 0.9616], ["Si", 0.501, 0.8209, 0.6012], ["O", 0.7404, 0.7882, 0.9051], ["Sr", 0.6393, 0.191, 0.823], ["Si", 0.3424, 0.6884, 0.6543], ["Si", 0.3917, 0.5774, 0.9482], ["N", 0.1035, 0.8066, 0.9128], ["Sr", 0.3127, 0.781, 0.7109], ["N", 0.8763, 0.1494, 0.7504], ["O", 0.435, 0.6838, 0.7478], ["Sr", 0.3043, 0.5652, 0.8852], ["O", 0.1129, 0.8392, 0.7208], ["O", 0.8418, 0.3737, 0.7655], ["Sr", 0.4984, 0.3306, 0.9332], ["Sr", 0.3282, 0.2058, 0.7282], ["O", 0.1549, 0.7603, 0.8388], ["O", 0.3871, 0.7858, 0.8656], ["O", 0.1523, 0.8316, 0.588], ["Si", 0.3154, 0.5686, 0.8129], ["O", 0.4978, 0.9685, 0.5906], ["O", 0.1618, 0.166, 0.6981], ["O", 0.5608, 0.373, 0.7111], ["Sr", 0.6605, 0.2148, 0.7267], ["Si", 0.0973, 0.8683, 0.7522], ["Sr", 0.2905, 0.0997, 0.851], ["Si", 0.8067, 0.2097, 0.7734], ["Sr", 0.0431, 0.2848, 0.7178], ["O", 0.0454, 0.4731, 0.898], ["N", 0.6741, 0.3093, 0.9609], ["N", 0.7016, 0.5126, 0.9002], ["O", 0.539, 0.9759, 0.7133], ["O", 0.6265, 0.111, 0.9224], ["N", 0.9996, 0.6624, 0.9753], ["Sr", 0.3478, 0.9546, 0.9348], ["Sr", 0.3885, 0.9416, 0.7823], ["O", 0.3472, 0.1602, 0.5909], ["O", 0.8755, 0.1832, 0.5885], ["O", 0.8219, 0.3548, 0.852], ["N", 0.2357, 0.4318, 0.9594], ["O", 0.7383, 0.8141, 0.7065], ["Sr", 0.9742, 0.4961, 0.8077], ["Sr", 0.3212, 0.2961, 0.7986], ["O", 0.2283, 0.5311, 0.6435], ["O", 0.3555, 0.6974, 0.9345], ["O", 0.3584, 0.6889, 0.5869], ["N", 0.9796, 0.7269, 0.7679], ["Si", 0.3439, 0.287, 0.607], ["N", 0.9193, 0.1412, 0.6655], ["Sr", 0.6468, 0.4825, 0.8491], ["O", 0.2896, 0.0866, 0.9009], ["Si", 0.0118, 0.8313, 0.5996], ["O", 0.0419, 0.868, 0.6309], ["O", 0.2325, 0.5193, 0.7841], ["O", 0.1234, 0.1294, 0.8244], ["Si", 0.6669, 0.1587, 0.9535], ["O", 0.3084, 0.4035, 0.7463], ["Si", 0.8597, 0.8985, 0.8816], ["Sr", 0.8881, 0.7385, 0.9393], ["Sr", 0.0177, 0.5724, 0.6501], ["O", 0.4247, 0.3229, 0.6355], ["Sr", 0.6284, 0.3573, 0.6655], ["Si", 0.6166, 0.6057, 0.9002], ["Sr", 0.9825, 0.6333, 0.8742], ["N", 0.0131, 0.01, 0.8977], ["O", 0.249, 0.761, 0.664], ["O", 0.1691, 0.5402, 0.7346], ["Si", 0.2892, 0.5382, 0.7531], ["Sr", 0.6233, 0.8786, 0.9346], ["Sr", 0.6965, 0.207, 0.6078], ["Sr", 0.975, 0.0643, 0.7842], ["Si", 0.1291, 0.9587, 0.9029], ["O", 0.3058, 0.1404, 0.959], ["Sr", 0.9564, 0.5516, 0.7327], ["Sr", 0.9783, 0.933, 0.6896], ["N", 0.5009, 0.6661, 0.9753], ["Sr", 0.3057, 0.9396, 0.6238], ["O", 0.8225, 0.5854, 0.8173], ["O", 0.7804, 0.8448, 0.7964], ["O", 0.8813, 0.2261, 0.8034], ["O", 0.4179, 0.6684, 0.6808], ["N", 0.7916, 0.5181, 0.6348]]}, "structure_after_r2scan": {"lattice_angstrom": [[9.567, 5.524, 0.0], [-9.567, 5.524, 0.0], [0.0, 0.0, 50.801]], "sites_fractional": [["Ga", 0.9893, 0.5026, 0.5565], ["Ga", 0.1641, 0.8299, 0.5513], ["Ga", 0.9974, 0.9933, 0.5507], ["Ga", 0.1647, 0.3301, 0.5432], ["Ga", 0.3376, 0.6748, 0.5507], ["Ga", 0.3347, 0.1626, 0.5539], ["Ga", 0.4887, 0.4866, 0.553], ["Ga", 0.6669, 0.8324, 0.5561], ["Ga", 0.5018, 0.9982, 0.5528], ["Ga", 0.6664, 0.3447, 0.5532], ["Ga", 0.8322, 0.6663, 0.5526], ["Ga", 0.8373, 0.1662, 0.5537], ["N", 0.1638, 0.6627, 0.5404], ["N", 0.3341, 0.9983, 0.5406], ["N", 0.1675, 0.163, 0.5399], ["N", 0.3317, 0.502, 0.5391], ["N", 0.5049, 0.8366, 0.539], ["N", 0.492, 0.3271, 0.539], ["N", 0.6583, 0.6599, 0.5417], ["N", 0.8323, 0.9973, 0.5401], ["N", 0.668, 0.1698, 0.5417], ["N", 0.8349, 0.5037, 0.5384], ["N", 0.9995, 0.8307, 0.5379], ["N", 1.0, 0.3377, 0.5401], ["Ga", 0.1648, 0.6651, 0.5019], ["Ga", 0.334, 0.9998, 0.5017], ["Ga", 0.1672, 0.1633, 0.5004], ["Ga", 0.3362, 0.5031, 0.5002], ["Ga", 0.5021, 0.8349, 0.5012], ["Ga", 0.4996, 0.3327, 0.5013], ["Ga", 0.666, 0.6664, 0.5025], ["Ga", 0.8319, 0.9989, 0.5018], ["Ga", 0.6666, 0.1675, 0.5025], ["Ga", 0.8341, 0.501, 0.5012], ["Ga", 0.9994, 0.8317, 0.5006], ["Ga", 0.9966, 0.3347, 0.5011], ["N", 0.0, 0.5, 0.4886], ["N", 0.1667, 0.8333, 0.4886], ["N", 0.0, 0.0, 0.4886], ["N", 0.1667, 0.3333, 0.4886], ["N", 0.3333, 0.6667, 0.4886], ["N", 0.3333, 0.1667, 0.4886], ["N", 0.5, 0.5, 0.4886], ["N", 0.6667, 0.8333, 0.4886], ["N", 0.5, 0.0, 0.4886], ["N", 0.6667, 0.3333, 0.4886], ["N", 0.8333, 0.6667, 0.4886], ["N", 0.8333, 0.1667, 0.4886], ["Ga", 0.0, 0.5, 0.4501], ["Ga", 0.1667, 0.8333, 0.4501], ["Ga", 0.0, 0.0, 0.4501], ["Ga", 0.1667, 0.3333, 0.4501], ["Ga", 0.3333, 0.6667, 0.4501], ["Ga", 0.3333, 0.1667, 0.4501], ["Ga", 0.5, 0.5, 0.4501], ["Ga", 0.6667, 0.8333, 0.4501], ["Ga", 0.5, 0.0, 0.4501], ["Ga", 0.6667, 0.3333, 0.4501], ["Ga", 0.8333, 0.6667, 0.4501], ["Ga", 0.8333, 0.1667, 0.4501], ["N", 0.1667, 0.6667, 0.4375], ["N", 0.3333, 1.0, 0.4375], ["N", 0.1667, 0.1667, 0.4375], ["N", 0.3333, 0.5, 0.4375], ["N", 0.5, 0.8333, 0.4375], ["N", 0.5, 0.3333, 0.4375], ["N", 0.6667, 0.6667, 0.4375], ["N", 0.8333, 1.0, 0.4375], ["N", 0.6667, 0.1667, 0.4375], ["N", 0.8333, 0.5, 0.4375], ["N", 0.0, 0.8333, 0.4375], ["N", 1.0, 0.3333, 0.4375], ["Ga", 0.1667, 0.6667, 0.3989], ["Ga", 0.3333, 1.0, 0.3989], ["Ga", 0.1667, 0.1667, 0.3989], ["Ga", 0.3333, 0.5, 0.3989], ["Ga", 0.5, 0.8333, 0.3989], ["Ga", 0.5, 0.3333, 0.3989], ["Ga", 0.6667, 0.6667, 0.3989], ["Ga", 0.8333, 1.0, 0.3989], ["Ga", 0.6667, 0.1667, 0.3989], ["Ga", 0.8333, 0.5, 0.3989], ["Ga", 0.0, 0.8333, 0.3989], ["Ga", 1.0, 0.3333, 0.3989], ["N", 0.0, 0.5, 0.3863], ["N", 0.1667, 0.8333, 0.3863], ["N", 0.0, 0.0, 0.3863], ["N", 0.1667, 0.3333, 0.3863], ["N", 0.3333, 0.6667, 0.3863], ["N", 0.3333, 0.1667, 0.3863], ["N", 0.5, 0.5, 0.3863], ["N", 0.6667, 0.8333, 0.3863], ["N", 0.5, 0.0, 0.3863], ["N", 0.6667, 0.3333, 0.3863], ["N", 0.8333, 0.6667, 0.3863], ["N", 0.8333, 0.1667, 0.3863], ["Ga", 0.0, 0.5, 0.3478], ["Ga", 0.1667, 0.8333, 0.3478], ["Ga", 0.0, 0.0, 0.3478], ["Ga", 0.1667, 0.3333, 0.3478], ["Ga", 0.3333, 0.6667, 0.3478], ["Ga", 0.3333, 0.1667, 0.3478], ["Ga", 0.5, 0.5, 0.3478], ["Ga", 0.6667, 0.8333, 0.3478], ["Ga", 0.5, 0.0, 0.3478], ["Ga", 0.6667, 0.3333, 0.3478], ["Ga", 0.8333, 0.6667, 0.3478], ["Ga", 0.8333, 0.1667, 0.3478], ["N", 0.1667, 0.6667, 0.3352], ["N", 0.3333, 1.0, 0.3352], ["N", 0.1667, 0.1667, 0.3352], ["N", 0.3333, 0.5, 0.3352], ["N", 0.5, 0.8333, 0.3352], ["N", 0.5, 0.3333, 0.3352], ["N", 0.6667, 0.6667, 0.3352], ["N", 0.8333, 1.0, 0.3352], ["N", 0.6667, 0.1667, 0.3352], ["N", 0.8333, 0.5, 0.3352], ["N", 0.0, 0.8333, 0.3352], ["N", 1.0, 0.3333, 0.3352], ["H", 0.3333, 1.0, 0.3151], ["H", 0.1667, 0.1667, 0.3151], ["H", 0.3333, 0.5, 0.3151], ["H", 0.5, 0.8333, 0.3151], ["H", 0.6667, 0.6667, 0.3151], ["H", 0.6667, 0.1667, 0.3151], ["H", 0.8333, 0.5, 0.3151], ["H", 0.0, 0.8333, 0.3151], ["H", 1.0, 0.3333, 0.3151], ["Ga", 0.9987, 0.5164, 0.0006], ["Ga", 0.1509, 0.8152, 0.9991], ["Ga", 0.9848, 0.9908, 0.9985], ["Ga", 0.1826, 0.3597, 0.9962], ["Ga", 0.354, 0.6674, 0.0019], ["Ga", 0.3221, 0.1644, 0.9955], ["Ga", 0.5051, 0.517, 0.0007], ["Ga", 0.6556, 0.8184, 0.0025], ["Ga", 0.4992, 0.0015, 0.0013], ["Ga", 0.6649, 0.332, 0.9975], ["Ga", 0.8553, 0.6651, 0.0019], ["Ga", 0.8313, 0.1687, 0.0002], ["N", 0.1823, 0.6671, 0.0129], ["N", 0.325, 0.996, 0.0097], ["N", 0.1561, 0.1707, 0.0089], ["N", 0.3376, 0.4993, 0.0158], ["N", 0.5033, 0.8407, 0.0148], ["N", 0.4952, 0.3362, 0.0092], ["N", 0.6836, 0.6674, 0.0133], ["N", 0.8233, 0.997, 0.0122], ["N", 0.6652, 0.1684, 0.0133], ["N", 0.8249, 0.4896, 0.0149], ["N", 0.0044, 0.842, 0.0144], ["N", 0.0028, 0.3421, 0.0093], ["Ga", 0.1694, 0.6672, 0.0512], ["Ga", 0.3311, 0.9995, 0.0497], ["Ga", 0.1651, 0.1679, 0.0489], ["Ga", 0.3327, 0.4988, 0.0526], ["Ga", 0.5, 0.8347, 0.0524], ["Ga", 0.4993, 0.3335, 0.0493], ["Ga", 0.6692, 0.666, 0.0517], ["Ga", 0.8324, 0.9998, 0.0509], ["Ga", 0.6668, 0.1677, 0.0511], ["Ga", 0.8312, 0.4977, 0.0521], ["Ga", 0.0008, 0.8353, 0.0519], ["Ga", 0.0016, 0.3352, 0.0497], ["N", 0.0, 0.5, 0.0637], ["N", 0.1667, 0.8333, 0.0637], ["N", 0.0, 0.0, 0.0637], ["N", 0.1667, 0.3333, 0.0637], ["N", 0.3333, 0.6667, 0.0637], ["N", 0.3333, 0.1667, 0.0637], ["N", 0.5, 0.5, 0.0637], ["N", 0.6667, 0.8333, 0.0637], ["N", 0.5, 0.0, 0.0637], ["N", 0.6667, 0.3333, 0.0637], ["N", 0.8333, 0.6667, 0.0637], ["N", 0.8333, 0.1667, 0.0637], ["Ga", 0.0, 0.5, 0.1022], ["Ga", 0.1667, 0.8333, 0.1022], ["Ga", 0.0, 0.0, 0.1022], ["Ga", 0.1667, 0.3333, 0.1022], ["Ga", 0.3333, 0.6667, 0.1022], ["Ga", 0.3333, 0.1667, 0.1022], ["Ga", 0.5, 0.5, 0.1022], ["Ga", 0.6667, 0.8333, 0.1022], ["Ga", 0.5, 0.0, 0.1022], ["Ga", 0.6667, 0.3333, 0.1022], ["Ga", 0.8333, 0.6667, 0.1022], ["Ga", 0.8333, 0.1667, 0.1022], ["N", 0.1667, 0.6667, 0.1149], ["N", 0.3333, 1.0, 0.1149], ["N", 0.1667, 0.1667, 0.1149], ["N", 0.3333, 0.5, 0.1149], ["N", 0.5, 0.8333, 0.1149], ["N", 0.5, 0.3333, 0.1149], ["N", 0.6667, 0.6667, 0.1149], ["N", 0.8333, 1.0, 0.1149], ["N", 0.6667, 0.1667, 0.1149], ["N", 0.8333, 0.5, 0.1149], ["N", 0.0, 0.8333, 0.1149], ["N", 1.0, 0.3333, 0.1149], ["Ga", 0.1667, 0.6667, 0.1534], ["Ga", 0.3333, 1.0, 0.1534], ["Ga", 0.1667, 0.1667, 0.1534], ["Ga", 0.3333, 0.5, 0.1534], ["Ga", 0.5, 0.8333, 0.1534], ["Ga", 0.5, 0.3333, 0.1534], ["Ga", 0.6667, 0.6667, 0.1534], ["Ga", 0.8333, 1.0, 0.1534], ["Ga", 0.6667, 0.1667, 0.1534], ["Ga", 0.8333, 0.5, 0.1534], ["Ga", 0.0, 0.8333, 0.1534], ["Ga", 1.0, 0.3333, 0.1534], ["N", 0.0, 0.5, 0.166], ["N", 0.1667, 0.8333, 0.166], ["N", 0.0, 0.0, 0.166], ["N", 0.1667, 0.3333, 0.166], ["N", 0.3333, 0.6667, 0.166], ["N", 0.3333, 0.1667, 0.166], ["N", 0.5, 0.5, 0.166], ["N", 0.6667, 0.8333, 0.166], ["N", 0.5, 0.0, 0.166], ["N", 0.6667, 0.3333, 0.166], ["N", 0.8333, 0.6667, 0.166], ["N", 0.8333, 0.1667, 0.166], ["Ga", 0.0, 0.5, 0.2045], ["Ga", 0.1667, 0.8333, 0.2045], ["Ga", 0.0, 0.0, 0.2045], ["Ga", 0.1667, 0.3333, 0.2045], ["Ga", 0.3333, 0.6667, 0.2045], ["Ga", 0.3333, 0.1667, 0.2045], ["Ga", 0.5, 0.5, 0.2045], ["Ga", 0.6667, 0.8333, 0.2045], ["Ga", 0.5, 0.0, 0.2045], ["Ga", 0.6667, 0.3333, 0.2045], ["Ga", 0.8333, 0.6667, 0.2045], ["Ga", 0.8333, 0.1667, 0.2045], ["N", 0.1667, 0.6667, 0.2171], ["N", 0.3333, 1.0, 0.2171], ["N", 0.1667, 0.1667, 0.2171], ["N", 0.3333, 0.5, 0.2171], ["N", 0.5, 0.8333, 0.2171], ["N", 0.5, 0.3333, 0.2171], ["N", 0.6667, 0.6667, 0.2171], ["N", 0.8333, 1.0, 0.2171], ["N", 0.6667, 0.1667, 0.2171], ["N", 0.8333, 0.5, 0.2171], ["N", 0.0, 0.8333, 0.2171], ["N", 1.0, 0.3333, 0.2171], ["H", 0.3333, 1.0, 0.2372], ["H", 0.1667, 0.1667, 0.2372], ["H", 0.3333, 0.5, 0.2372], ["H", 0.5, 0.8333, 0.2372], ["H", 0.6667, 0.6667, 0.2372], ["H", 0.6667, 0.1667, 0.2372], ["H", 0.8333, 0.5, 0.2372], ["H", 0.0, 0.8333, 0.2372], ["H", 1.0, 0.3333, 0.2372], ["O", 0.4043, 0.0007, 0.8352], ["N", 0.8588, 0.6838, 0.5897], ["Sr", 0.7283, 0.6483, 0.781], ["O", 0.4875, 0.5996, 0.8082], ["N", 0.6684, 0.3951, 0.5878], ["Sr", 0.6323, 0.9373, 0.6759], ["Sr", 0.992, 0.2658, 0.8482], ["Sr", 0.0965, 0.1728, 0.9445], ["O", 0.6851, 0.1807, 0.6588], ["O", 0.4107, 0.7762, 0.8249], ["Sr", 0.7987, 0.3475, 0.9009], ["N", 0.89, 0.388, 0.6908], ["O", 0.8997, 0.8138, 0.8621], ["O", 0.4829, 0.3014, 0.8308], ["Sr", 0.9124, 0.0478, 0.6174], ["Sr", 0.1102, 0.5715, 0.9403], ["Si", 0.3254, 0.8368, 0.8437], ["Si", 0.8441, 0.25, 0.6713], ["O", 0.5646, 0.6298, 0.8723], ["O", 0.178, 0.2532, 0.6146], ["N", 0.6499, 0.8296, 0.593], ["O", 0.2437, 0.4976, 0.8351], ["N", 0.4913, 0.5574, 0.9237], ["O", 0.9222, 0.9437, 0.9636], ["O", 0.8254, 0.0079, 0.8686], ["N", 0.4667, 0.8176, 0.634], ["Si", 0.8248, 0.5176, 0.6018], ["N", 0.2037, 0.0328, 0.7674], ["Sr", 0.664, 0.9306, 0.7473], ["N", 0.6255, 0.1271, 0.7766], ["Sr", 0.6685, 0.8206, 0.8369], ["N", 0.9673, 0.4977, 0.5943], ["Sr", 0.6199, 0.5969, 0.6132], ["Sr", 0.0034, 0.8527, 0.8171], ["Sr", 0.1662, 0.4606, 0.6001], ["O", 0.0073, 0.9654, 0.5861], ["Sr", 0.543, 0.6109, 0.71], ["O", 0.5338, 0.0082, 0.9649], ["O", 0.403, 0.4321, 0.5879], ["Sr", 0.2039, 0.3217, 0.6607], ["O", 0.8091, 0.152, 0.9628], ["Si", 0.4997, 0.8254, 0.6013], ["O", 0.7543, 0.8017, 0.9059], ["Sr", 0.6454, 0.2138, 0.8246], ["Si", 0.3417, 0.702, 0.6546], ["Si", 0.3988, 0.5842, 0.9481], ["N", 0.1181, 0.8116, 0.9147], ["Sr", 0.3125, 0.7973, 0.7112], ["N", 0.8737, 0.1608, 0.7518], ["O", 0.4449, 0.6874, 0.7462], ["Sr", 0.3233, 0.5823, 0.8857], ["O", 0.109, 0.8592, 0.721], ["O", 0.8432, 0.3894, 0.7621], ["Sr", 0.4903, 0.3263, 0.9333], ["Sr", 0.3274, 0.2339, 0.7327], ["O", 0.1644, 0.7632, 0.833], ["O", 0.3362, 0.8028, 0.874], ["O", 0.1502, 0.8334, 0.5876], ["Si", 0.3513, 0.613, 0.8145], ["O", 0.4966, 0.9722, 0.5902], ["O", 0.1678, 0.2029, 0.7017], ["O", 0.559, 0.3908, 0.713], ["Sr", 0.6559, 0.2312, 0.7269], ["Si", 0.0979, 0.8794, 0.753], ["Sr", 0.2945, 0.1306, 0.8544], ["Si", 0.8066, 0.2297, 0.7735], ["Sr", 0.0438, 0.3138, 0.7211], ["O", 0.0597, 0.4768, 0.8972], ["N", 0.6721, 0.3102, 0.9607], ["N", 0.7161, 0.5296, 0.9026], ["O", 0.5372, 0.9908, 0.7141], ["O", 0.6478, 0.1177, 0.9219], ["N", 0.9975, 0.6599, 0.9753], ["Sr", 0.3843, 0.9274, 0.9226], ["Sr", 0.3843, 0.9645, 0.786], ["O", 0.3402, 0.1627, 0.5913], ["O", 0.8683, 0.1804, 0.5888], ["O", 0.823, 0.374, 0.855], ["N", 0.2398, 0.44, 0.9599], ["O", 0.7389, 0.8369, 0.7074], ["Sr", 0.9886, 0.5384, 0.8001], ["Sr", 0.3314, 0.3379, 0.8042], ["O", 0.2248, 0.5451, 0.6441], ["O", 0.3583, 0.6977, 0.9339], ["O", 0.3571, 0.6925, 0.5871], ["N", 0.9881, 0.7329, 0.7683], ["Si", 0.338, 0.2905, 0.6073], ["N", 0.9184, 0.1528, 0.666], ["Sr", 0.6753, 0.5028, 0.8514], ["O", 0.3084, 0.0928, 0.9025], ["Si", 0.0086, 0.83, 0.5995], ["O", 0.0406, 0.8606, 0.6308], ["O", 0.2629, 0.5986, 0.7869], ["O", 0.131, 0.161, 0.827], ["Si", 0.6674, 0.1609, 0.9532], ["O", 0.2809, 0.4093, 0.7558], ["Si", 0.8818, 0.9148, 0.8834], ["Sr", 0.8942, 0.7335, 0.9383], ["Sr", 0.0161, 0.5948, 0.6495], ["O", 0.4205, 0.3301, 0.6357], ["Sr", 0.62, 0.3629, 0.6658], ["Si", 0.6276, 0.6193, 0.9013], ["Sr", 0.019, 0.6499, 0.8733], ["N", 0.031, 0.0186, 0.9014], ["O", 0.2521, 0.7783, 0.6645], ["O", 0.1724, 0.5664, 0.7378], ["Si", 0.2932, 0.5636, 0.7561], ["Sr", 0.6914, 0.9085, 0.9419], ["Sr", 0.6944, 0.2099, 0.609], ["Sr", 0.9922, 0.1002, 0.7853], ["Si", 0.1477, 0.9677, 0.9068], ["O", 0.296, 0.1584, 0.9599], ["Sr", 0.9529, 0.5711, 0.7297], ["Sr", 0.9791, 0.9691, 0.6935], ["N", 0.5049, 0.6688, 0.9755], ["Sr", 0.3051, 0.9477, 0.6232], ["O", 0.8281, 0.6074, 0.8164], ["O", 0.8068, 0.8739, 0.7971], ["O", 0.8871, 0.2614, 0.8033], ["O", 0.4168, 0.6826, 0.6812], ["N", 0.784, 0.5141, 0.6346]]}, "definitions": "The barrier for holes is the channel's valence edge less the insulator's, and that for electrons is the insulator's conduction edge less the channel's. By our own rule, the glass's valence edge passes over one filled level for every 20 anions, which in oxides usually puts it 0.2 to 0.7 eV under the highest, and with nitrogen can put it further. Its conduction edge passes over up to as many empty levels that are spread over fewer than ten atoms.", "run_times": ["r²SCAN and HSE06 on the channel's crystal (4 atoms): 11 s on 16 vCPUs (Intel Xeon).", "melt, quench and vibrations of the glass with PET-MAD, 6 runs (113 atoms): 2,794 to 3,001 s each on 4 vCPUs (AMD EPYC).", "r²SCAN relaxation of the glass in the DFT code, 6 runs (113 atoms): 117 to 831 s each on 16 vCPUs (AMD EPYC, Intel Xeon).", "levels of the glass in the DFT code, once with HSE06 and twice with dielectric-dependent PBE0, 6 runs (113 atoms): 263 to 908 s each on 16 vCPUs (AMD EPYC, Intel Xeon).", "melt and quench of the insulator on the channel with PET-MAD, 10 runs (289 atoms): 838 to 3,584 s each on 16 vCPUs (AMD EPYC, Intel Xeon).", "r²SCAN relaxation of the stack in the DFT code, 10 runs (379 atoms): 391 to 1,205 s each on 16 vCPUs (AMD EPYC, Intel Xeon)."]}